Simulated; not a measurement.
{"formula": "Gd5Si3", "space_group": "P6_3/mcm", "property": "relaxed structure and ground state", "method": {"name": "r²SCAN", "program": "VASP 6.6.1", "in_general": "The crystal is relaxed with density functional theory in VASP, a plane-wave PAW code, using r²SCAN, a meta-GGA functional, with spin. DFT starts from a learned potential's guess (PET-MAD or PET-OMat) where that lies near the starting structure, and from the starting structure too where the guess goes far. A few collinear magnetic orders are tried wherever a moment survives, and the relaxation keeps the starting symmetry unless such an order lowers it. All this is at 0 K, for perfectly ordered crystals, without zero-point energy, spin–orbit coupling, a Hubbard U or long-range dispersion forces. VASP gives the energies, forces and stresses, and our own optimiser moves the atoms and the cell, with the stress corrected for the finite cutoff."}, "structure": {"cell": {"a": 8.612, "c": 6.374}, "sites": [["Gd", "4d", "1/3", "2/3", 0], ["Gd", "6g", 0.2615, 0, 0.25], ["Si", "6g", 0.6162, 0, 0.25]], "relaxed_in": "r²SCAN", "starting_structure": "a measured one from the Crystallography Open Database", "before_relaxation": {"space_group": "P6_3/mcm", "cell": {"a": 8.513, "c": 6.421}, "sites": [["Gd", "4d", "1/3", "2/3", 0], ["Gd", "6g", 0.2424, 0, 0.25], ["Si", "6g", 0.6044, 0, 0.25]]}}, "values": {"volume_Å3_per_atom": 25.59, "density_g_per_cm3": 7.06, "formation_energy_eV_per_atom": -0.73, "cohesive_energy_eV_per_atom": 4.99, "band_gap_eV": 0.0, "magnetic_order": "ferromagnetic", "net_spin_moment_μB_per_formula_unit": 38.01, "largest_atomic_spin_moment_μB": 7.32}, "measured": ["Measured at an unlisted temperature: a = 8.513 Å and c = 6.421 Å (Journal of Solid State Chemistry 177, 415, 2004; COD 1533596). The relaxed volume is 1.6% larger. In the measured cell, the relaxed fractional coordinates put every atom within 0.17 Å of its measured place."], "notes_on_the_results": {"notes": ["Relaxed Gd₅Si₃: space group P6_3/mcm, 16 atoms in the primitive cell, 25.59 Å³ per atom, 7.06 g/cm³", "Neighbours: Gd1 has 6 Si at 3.12 Å and 8 Gd (2 at 3.19 and 6 at 3.60 Å). Gd2 has 5 Si (2 at 2.92, 1 at 3.05 and 2 at 3.36 Å) and 4 Gd at 3.60 Å. Si has 9 Gd at 2.92 to 3.36 Å. The shortest Si–Si distance is 3.76 Å.", "Formation energy: −0.730 eV per atom, from ferromagnetic hcp Gd (space group P6_3/mmc) and Si (space group Fd-3m).", "Cohesive energy: 4.99 eV per atom, from free atoms. The elements' own are Gd 4.02, Si 4.67. These all leave out spin–orbit coupling, which usually lowers a free atom's energy more than a bound one's, and so would probably lower the crystal's cohesive energy.", "Magnetism: ferromagnetic, with a net moment of 38.01 μB per formula unit (μ₀M = 2.164 T). The moments within atomic spheres, whose radii are about 0.4 of each atom's shortest bond and so grow with it, are Gd1 7.32, Gd2 7.23, Si −0.18 μB.", "This is the lowest state found from ten collinear starts. On the structure relaxed from parallel spins, rougher runs with fewer k-points give the states these energies in meV per Gd, by the share of pairs that are opposed: parallel, 0; all of Gd1–Gd1 at 3.19 Å, half of Gd1–Gd2 at 3.60 Å and none of Gd2–Gd2 at 3.90 Å, +51; half of Gd1–Gd1 at 3.19 Å, 1/4 of Gd1–Gd2 at 3.60 Å and 5/9 of Gd2–Gd2 at 3.90 Å, +74. With each relaxed and with the full k-points, the best other state lies 51 meV per Gd higher. The list leaves out further states, from +80 up.", "Band gap (r²SCAN): none, as the valence and conduction bands overlap, by at least 0.56 eV. The density of states at the Fermi level, averaged over about 0.1 eV, is 0.27 per eV per atom. Its spin polarisation is 92%, in favour of the majority spin."]}, "run_times": {"this_calculation": ["VASP, r²SCAN single point, 5 runs (16 atoms, spin-polarised, light settings): from 12 min (3×3×3 k-mesh) to 39 min (80 k-points) on 4 vCPUs (AMD EPYC), summing to 2.1 h.", "VASP, r²SCAN single point, 8 runs (spin-polarised): from 4.8 min (16 atoms, 80 k-points, light settings) to 22 min (32 atoms, 48 k-points, light settings) on 16 vCPUs, summing to 99 min.", "VASP, r²SCAN single point (32 atoms, 48 k-points, spin-polarised, light settings): 49 min on 32 vCPUs (AMD EPYC).", "The learned potential PET-OMat, finite-difference Hessian to precondition DFT's relaxation, 2 runs (16 atoms): 9 to 13 s each on 4 vCPUs (AMD EPYC).", "VASP, r²SCAN relaxation, 2 runs (16 atoms, 80 k-points, spin-polarised): 38 min (5 steps) and 47 min (6 steps) on 16 vCPUs (AMD EPYC).", "VASP, r²SCAN single point with band energies (16 atoms, 175 k-points, bands at 224 k-points, spin-polarised): 74 min on 16 vCPUs (Intel Xeon).", "Together these used 103 vCPU-hours."]}}